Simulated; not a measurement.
{"material": "amorphous SiO₂/largely crystalline HfO₂ with an oxide layer of 75% Ge and 25% B", "family": "dipole layers between amorphous silica and largely crystalline hafnia", "design": {"dopant": "Ge", "codopant": "B", "share": 25}, "added_cations_1e14_per_cm2": {"B": 1.81, "Ge": 5.44}, "method": "Learned potentials made this structure. NEP89 quenched the two films, and PET-MAD relaxed them, and then, with every mass set to 25 u, melted the middle of the stack at 5000 K, held it at 3200 K for 4.5 ps, cooled it to 1400 K in 9 ps and then to 100 K, and relaxed it. r²SCAN at 500 eV (PAW, Γ point, dipole correction) then relaxed it for up to 12 steps, towards 0.12 eV/Å. Atoms tagged 0 stayed where the potentials put them, and those tagged 2 moved as one body. The undoped stacks' and crystalline oxides' values were calculated beforehand in the DFT code, with the same PAW files. A threshold shift is the vacuum step of a blank, which is the same stack with a layer of HfO₂, less this stack's.", "check_against_measurements": "This method missed its check: for six elements, differences between mean shifts were 0.32 V off, where 0.25 was allowed and predicting no change gives 0.44. That supports a large change's direction, and not its size. The other quantities are unchecked. No measured shift was compared for B. No measured shift was compared for Ge.", "limits": "There is no silicon channel, gate metal or fixed charge, and the layer was put at the interface by hand. The potentials have no explicit long-range electrostatics. PET-MAD's energies favour large dipoles more than r²SCAN's do, so it probably exaggerates differences between layers. The slab's free faces can set its gap. The melt's height is fixed by an assumed volume for each oxide, which the added thickness mostly repeats.", "note": "This is one small glass. Its step scatters from glass to glass by 0.6 to 1.2 V, depending on the layer, so only the mean of many is a prediction. A state's shares are as the DFT code divides it among the atoms, and another division would give other shares.", "zero_of_the_shifts": "The blank only adds HfO₂ to HfO₂, which should shift nothing, yet its vacuum step lies 0.26 ± 0.05 V from that of the stack with no layer, for an unknown cause. So the zero of these shifts is unsure by about that much, and those from the blank were mostly more negative than the measured ones. This layer's mean shift is negative from the blank and positive from the stack with no layer, so the calculation doesn't show which way it moves a threshold.", "threshold_shift_of_all_cells_V": {"mean": -0.161, "standard_error": 0.087, "cells": 124, "mean_from_the_stack_with_no_layer": 0.099}, "r2SCAN": {"vacuum_step_hafnia_less_silica_eV": -0.213, "slab_gap_eV": 3.745, "highest_filled_state_shares": {"O": 0.94, "Si": 0.0, "Hf": 0.06, "Ge": 0.0, "B": 0.0}, "lowest_empty_state_shares": {"O": 0.61, "Si": 0.03, "Hf": 0.08, "Ge": 0.27, "B": 0.01}, "threshold_shift_V": -0.241, "largest_force_left_eV_per_angstrom": 0.107, "dopants": {"B": {"effective_coordination_number": 2.98, "oxygen_bond_angstrom": 1.374, "share_of_its_oxygens_on_Si": 0.17, "share_of_its_oxygens_on_Hf": 0.67}, "Ge": {"effective_coordination_number": 4.2, "oxygen_bond_angstrom": 1.78, "share_of_its_oxygens_on_Si": 0.35, "share_of_its_oxygens_on_Hf": 0.5}}, "Si_O_Si_bridges": 42, "oxygens_on_one_Si": 13, "O_O_bonds": 0}, "structure_from_the_learned_potentials": {"cell_angstrom": [10.5, 10.5, 29.0], "elements": "O O Si Si Si O O O Si O O Si O O Si O Si O Si Si O O O O O Si O Si O O O O Si O Si Si O O Si O O O O Si O O O O O O Si O O Si O O O O O O Si O Si O Si Si O O O Si Si O O O O O O O Hf O O Hf O Hf O Hf Hf O Hf O Hf Hf O O Hf O O O Hf O O O O O O Hf O O Hf O O Hf O O Hf O Hf O Hf O Hf Hf Hf O Hf O Hf O O O Hf O O O O O O O O O Hf O O Hf O O O Ge Ge O Ge O O Ge O Ge O O B O O B Ge O O O O", "tags": "11100011100110011011101000011110000000100010011110101111001111101011100022111121112122111221121122212221122111211111211112212211121212112211111211111111111111111111111", "positions_angstrom": [[4.82, 9.493, 10.965], [9.001, 1.35, 10.698], [0.677, 6.321, 10.848], [5.177, 0.056, 6.81], [10.236, 8.836, 7.196], [8.065, 0.122, 8.509], [5.504, 2.19, 12.681], [1.524, 0.045, 10.62], [6.107, 0.022, 17.858], [1.141, 4.42, 7.59], [4.697, 5.555, 5.63], [0.955, 3.451, 11.411], [8.351, 1.336, 13.31], [2.021, 5.082, 5.225], [1.091, 3.98, 6.023], [2.187, 3.9, 12.385], [4.275, 8.763, 12.317], [6.965, 6.523, 6.773], [7.96, 0.296, 10.089], [4.878, 4.705, 9.434], [1.364, 6.52, 9.389], [5.476, 10.496, 8.373], [8.262, 7.128, 9.093], [4.266, 1.364, 6.411], [8.49, 2.088, 6.78], [3.159, 6.142, 5.755], [2.283, 10.496, 5.44], [5.099, 0.236, 9.945], [9.367, 6.904, 14.01], [1.508, 2.556, 10.167], [5.584, 5.99, 10.146], [9.384, 10.019, 6.4], [2.674, 8.983, 5.953], [4.204, 9.258, 6.531], [2.622, 1.268, 6.423], [8.585, 3.684, 6.437], [8.774, 4.814, 7.617], [2.877, 6.382, 7.342], [2.214, 1.191, 9.64], [6.706, 0.15, 6.204], [2.934, 7.616, 5.072], [1.292, 8.655, 6.785], [1.747, 1.146, 15.591], [8.154, 0.487, 6.931], [1.854, 2.555, 5.845], [8.28, 9.304, 10.632], [3.256, 4.718, 9.289], [7.576, 0.007, 17.046], [5.374, 3.454, 10.345], [9.471, 7.399, 7.003], [6.078, 3.402, 11.805], [7.084, 4.106, 5.846], [7.096, 7.035, 12.176], [8.816, 2.223, 12.059], [6.494, 0.84, 10.513], [4.436, 7.191, 12.033], [10.009, 3.853, 5.59], [5.543, 4.683, 7.993], [5.03, 8.959, 13.76], [10.033, 7.437, 10.897], [9.213, 8.279, 9.793], [5.66, 4.85, 12.532], [1.513, 10.142, 12.197], [2.164, 1.002, 7.983], [5.719, 6.294, 11.717], [2.068, 5.464, 8.406], [10.298, 2.788, 12.318], [3.795, 1.188, 10.005], [7.697, 3.377, 11.76], [8.352, 6.4, 7.636], [6.032, 5.204, 6.52], [10.206, 9.215, 8.777], [9.366, 3.339, 22.284], [1.86, 10.199, 21.665], [10.32, 0.412, 17.943], [4.021, 3.304, 14.742], [2.388, 10.359, 18.292], [3.522, 5.952, 14.147], [3.303, 8.6, 22.114], [9.71, 5.762, 16.822], [7.781, 4.403, 20.294], [8.715, 5.051, 18.488], [9.945, 8.683, 23.929], [5.926, 3.754, 20.997], [1.891, 1.604, 23.59], [3.072, 1.563, 21.927], [8.06, 0.476, 15.045], [4.948, 5.635, 20.969], [3.562, 1.833, 18.612], [4.12, 3.381, 22.08], [8.678, 1.42, 22.079], [1.252, 7.044, 19.76], [9.936, 3.248, 18.464], [6.802, 4.755, 22.824], [5.998, 0.024, 20.988], [2.431, 5.192, 20.076], [9.757, 7.033, 22.043], [7.204, 7.746, 23.855], [5.928, 6.619, 22.903], [7.714, 6.706, 18.631], [9.871, 10.174, 21.789], [1.496, 3.555, 21.79], [1.972, 8.651, 23.744], [6.761, 2.008, 21.568], [1.692, 0.936, 13.188], [0.617, 6.926, 23.504], [1.714, 6.815, 21.805], [5.43, 9.504, 19.079], [6.479, 7.614, 19.827], [5.374, 9.238, 16.739], [1.884, 5.03, 23.813], [3.96, 5.228, 18.673], [4.39, 5.18, 16.796], [6.005, 0.62, 14.941], [0.505, 0.01, 19.964], [0.196, 8.643, 19.476], [8.711, 5.243, 22.045], [6.605, 6.4, 14.927], [1.154, 10.089, 16.597], [2.458, 3.507, 18.224], [1.034, 3.632, 19.641], [3.014, 5.176, 22.105], [0.503, 3.388, 23.484], [4.906, 7.023, 18.62], [8.374, 8.542, 22.45], [9.887, 1.422, 23.772], [3.673, 8.549, 18.113], [10.343, 5.441, 19.809], [7.605, 9.134, 20.395], [7.37, 10.336, 22.448], [5.03, 5.044, 15.041], [9.907, 5.213, 23.825], [2.999, 9.169, 16.048], [5.388, 8.391, 21.667], [7.427, 6.822, 21.473], [2.974, 8.314, 20.135], [3.933, 6.766, 23.165], [4.299, 0.024, 22.352], [4.934, 1.113, 17.384], [6.881, 0.987, 19.092], [8.66, 1.602, 18.244], [4.374, 1.25, 20.271], [4.919, 3.547, 19.207], [0.679, 10.272, 23.378], [1.818, 1.738, 20.07], [3.72, 0.727, 14.38], [7.468, 3.69, 17.492], [7.566, 7.266, 13.841], [2.139, 5.376, 13.346], [0.926, 5.138, 14.615], [10.462, 6.307, 15.426], [9.971, 10.227, 15.253], [2.732, 9.145, 12.517], [9.964, 8.789, 14.158], [1.565, 6.567, 12.177], [5.144, 2.074, 14.387], [0.216, 4.771, 10.806], [6.506, 3.364, 15.259], [2.341, 1.004, 14.385], [9.425, 1.382, 20.163], [8.094, 8.971, 14.107], [7.452, 3.153, 16.242], [4.546, 9.787, 15.257], [0.154, 9.37, 12.669], [0.544, 8.028, 15.453], [8.454, 2.2, 16.069], [2.311, 7.003, 18.042]]}, "structure_after_r2SCAN": {"cell_angstrom": [10.5, 10.5, 29.0], "elements": "O O Si Si Si O O O Si O O Si O O Si O Si O Si Si O O O O O Si O Si O O O O Si O Si Si O O Si O O O O Si O O O O O O Si O O Si O O O O O O Si O Si O Si Si O O O Si Si O O O O O O O Hf O O Hf O Hf O Hf Hf O Hf O Hf Hf O O Hf O O O Hf O O O O O O Hf O O Hf O O Hf O O Hf O Hf O Hf O Hf Hf Hf O Hf O Hf O O O Hf O O O O O O O O O Hf O O Hf O O O Ge Ge O Ge O O Ge O Ge O O B O O B Ge O O O O", "tags": "11100011100110011011101000011110000000100010011110101111001111101011100022111121112122111221121122212221122111211111211112212211121212112211111211111111111111111111111", "positions_angstrom": [[4.798, 9.58, 10.946], [9.018, 1.422, 10.634], [0.671, 6.356, 10.8], [5.177, 0.056, 6.81], [10.236, 8.836, 7.196], [8.065, 0.122, 8.509], [5.505, 2.338, 12.631], [1.568, 0.054, 10.536], [6.128, 0.333, 17.746], [1.141, 4.42, 7.59], [4.697, 5.555, 5.63], [0.977, 3.492, 11.378], [8.329, 1.423, 13.214], [2.021, 5.082, 5.225], [1.091, 3.98, 6.023], [2.219, 3.948, 12.331], [4.258, 8.847, 12.292], [6.965, 6.523, 6.773], [7.971, 0.342, 10.083], [4.87, 4.769, 9.423], [1.332, 6.55, 9.33], [5.476, 10.496, 8.373], [8.241, 7.153, 9.082], [4.266, 1.364, 6.411], [8.49, 2.088, 6.78], [3.159, 6.142, 5.755], [2.283, 10.496, 5.44], [5.108, 0.305, 9.931], [9.393, 7.042, 13.867], [1.512, 2.583, 10.142], [5.556, 6.088, 10.083], [9.384, 10.019, 6.4], [2.674, 8.983, 5.953], [4.204, 9.258, 6.531], [2.622, 1.268, 6.423], [8.585, 3.684, 6.437], [8.774, 4.814, 7.617], [2.877, 6.382, 7.342], [2.241, 1.235, 9.618], [6.706, 0.15, 6.204], [2.934, 7.616, 5.072], [1.292, 8.655, 6.785], [1.732, 1.345, 15.426], [8.154, 0.487, 6.931], [1.854, 2.555, 5.845], [8.289, 9.353, 10.633], [3.248, 4.747, 9.303], [7.603, 0.228, 16.966], [5.4, 3.54, 10.322], [9.471, 7.399, 7.003], [6.12, 3.527, 11.766], [7.084, 4.106, 5.846], [7.107, 7.181, 12.066], [8.831, 2.307, 11.988], [6.507, 0.901, 10.49], [4.448, 7.286, 11.991], [10.009, 3.853, 5.59], [5.543, 4.683, 7.993], [5.025, 9.078, 13.714], [10.012, 7.45, 10.88], [9.194, 8.305, 9.79], [5.715, 4.983, 12.475], [1.523, 10.21, 12.12], [2.164, 1.002, 7.983], [5.735, 6.416, 11.645], [2.068, 5.464, 8.406], [10.31, 2.854, 12.287], [3.825, 1.284, 9.965], [7.734, 3.482, 11.688], [8.352, 6.4, 7.636], [6.032, 5.204, 6.52], [10.206, 9.215, 8.777], [9.403, 3.682, 22.132], [1.897, 10.542, 21.513], [10.359, 0.763, 17.794], [4.036, 3.46, 14.748], [2.417, 10.689, 18.171], [3.522, 6.055, 14.064], [3.339, 8.942, 21.962], [9.716, 5.987, 16.67], [7.799, 4.734, 20.138], [8.715, 5.352, 18.341], [9.981, 9.026, 23.776], [5.958, 4.079, 20.864], [1.927, 1.947, 23.438], [3.108, 1.906, 21.775], [8.082, 0.615, 14.979], [4.973, 5.967, 20.817], [3.608, 2.189, 18.459], [4.156, 3.724, 21.928], [8.714, 1.763, 21.927], [1.261, 7.375, 19.62], [9.962, 3.569, 18.328], [6.838, 5.098, 22.672], [6.028, 0.363, 20.855], [2.446, 5.534, 19.935], [9.794, 7.376, 21.891], [7.24, 8.089, 23.703], [5.965, 6.962, 22.751], [7.749, 7.028, 18.462], [9.908, 10.517, 21.637], [1.532, 3.898, 21.638], [2.008, 8.994, 23.592], [6.796, 2.345, 21.425], [1.731, 1.043, 13.039], [0.654, 7.268, 23.352], [1.751, 7.158, 21.653], [5.448, 9.844, 18.97], [6.544, 7.958, 19.665], [5.379, 9.508, 16.658], [1.92, 5.373, 23.661], [3.999, 5.574, 18.567], [4.511, 5.474, 16.707], [6.029, 0.773, 14.832], [0.558, 0.355, 19.817], [0.268, 9.004, 19.246], [8.747, 5.586, 21.893], [6.633, 6.568, 14.817], [1.163, 10.341, 16.513], [2.485, 3.857, 18.076], [1.063, 3.972, 19.488], [3.051, 5.518, 21.952], [0.539, 3.73, 23.332], [4.936, 7.362, 18.507], [8.41, 8.885, 22.298], [9.923, 1.765, 23.62], [3.694, 8.865, 18.013], [10.349, 5.78, 19.658], [7.65, 9.488, 20.234], [7.407, 10.679, 22.296], [5.07, 5.218, 14.954], [9.944, 5.556, 23.673], [2.999, 9.416, 15.947], [5.424, 8.734, 21.514], [7.459, 7.165, 21.316], [2.984, 8.652, 19.996], [3.969, 7.109, 23.013], [4.335, 0.366, 22.2], [4.965, 1.419, 17.232], [6.899, 1.334, 18.944], [8.7, 1.925, 18.117], [4.404, 1.601, 20.122], [4.948, 3.878, 19.072], [0.715, 10.615, 23.226], [1.858, 2.088, 19.908], [3.742, 0.916, 14.263], [7.524, 3.96, 17.295], [7.6, 7.413, 13.728], [2.16, 5.437, 13.27], [0.908, 5.207, 14.496], [10.507, 6.447, 15.27], [9.987, 10.35, 15.174], [2.711, 9.202, 12.506], [9.981, 8.922, 14.07], [1.606, 6.616, 12.086], [5.168, 2.251, 14.338], [0.235, 4.8, 10.759], [6.542, 3.548, 15.093], [2.359, 1.175, 14.245], [9.471, 1.726, 20.019], [8.113, 9.104, 14.03], [7.502, 3.368, 16.071], [4.558, 9.992, 15.16], [0.134, 9.499, 12.566], [0.609, 8.145, 15.281], [8.481, 2.393, 15.912], [2.341, 7.309, 17.912]]}, "run_times": ["melt and quench of 2 cells with the learned potential PET-MAD, 64 runs (167 atoms): 2,628 to 5,734 s each on 4 vCPUs (AMD EPYC, Intel Xeon).", "r²SCAN relaxation, 127 runs (167 atoms): 89 to 947 s each on 16 vCPUs (AMD EPYC, Intel Xeon).", "HSE06 single point, 4 runs (167 atoms): 550 to 1,149 s each on 16 vCPUs (AMD EPYC, Intel Xeon)."]}